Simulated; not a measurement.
{"formula": "La4PdPtI2", "space_group": "P2/m", "property": "Bader charges", "method": {"name": "r²SCAN+rVV10, with Bader's analysis of the density", "program": "our DFT code", "known_error": "In our tests on over 100 crystals, our DFT code's and VASP's mean charges of an element differed by 0.01 e in the median, and by about 0.3 e at most, in perchlorates, where our DFT code's match a calculation with all the electrons."}, "notes": ["A Bader charge is not an oxidation state: in a salt it's usually smaller, and in an alloy it also counts how the atoms share the space.", "Our own script averages the atoms' charges, and gives any maximum of the density on a bond between two like atoms of a non-metal or metalloid to those atoms.", "Electrons between the atoms, as in an electride, count as an atom's unless the density has a maximum there.", "The values leave out spin–orbit coupling."], "values": {"mean_charges_e": {"La": 1.44, "Pd": -1.9, "Pt": -2.2, "I": -0.84}, "mean_basin_volumes_Å3": {"La": 25.3, "Pd": 34.3, "Pt": 36.3, "I": 44.7}}, "structure": {"cell": {"a": 7.433, "b": 4.304, "c": 8.528, "beta": 106.87}, "sites": [["La", "2m", 0.2721, 0, 0.8094], ["La", "2n", 0.2337, 0.5, 0.1918], ["Pd", "1a", 0, 0, 0], ["Pt", "1e", 0.5, 0.5, 0], ["I", "1f", 0, 0.5, 0.5], ["I", "1g", 0.5, 0, 0.5]], "relaxed_in": "r²SCAN+rVV10", "starting_structure": "a calculated one from the Alexandria database"}, "ground_state": {"method": "r²SCAN+rVV10", "program": "our DFT code", "energy_above_hull_meV_per_atom": 1, "magnetic_order": "none"}, "run_times": {"this_property": ["Our DFT code, r²SCAN+rVV10 single point with Bader charges (8 atoms, 336 k-points): 24 s on 16 vCPUs (Intel Xeon)."]}}